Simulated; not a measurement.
{"title": "Diffusion of Sb through NbB₂, by Nb vacancies", "series": ["Guests in NbB₂, on the Nb site", "Sb in conducting borides, oxides and phosphides, on a metal's site"], "method": "Plane-wave PAW DFT in our DFT code, in a neutral periodic cell of the ideal crystal, of fixed size, at 0 K, with no zero-point energy or spin–orbit coupling. The learned potential PET-OMat-S 1.0 proposed starting structures, and gives none of the values. r²SCAN relaxed them with quicker settings: a 2×2×2 k-mesh, a smearing of 0.2 eV, coarser grids, larger cores for a host's late metals, and plane waves that fade out around 390 eV. r²SCAN's energies are single points at those structures, on a 6×6×5 mesh (interpolated from a coarser one) with that cutoff at 390 eV and a search for lower electronic and magnetic states, and are extrapolated from a smearing of 0.1 eV to none. PBEsol, RPBE and optB86b-vdW gave single points on the coarse mesh, with spin only where r²SCAN has moments and with those structures stretched to each one's own lattice, and take r²SCAN's correction for the mesh.", "search": "The potential found 10 forms and tried 66 paths between them. r²SCAN then made 9 relaxations, screened the saddles that could matter by single points, and made 4 climbing-image elastic bands, from bent starts. No saddle's vibrations were calculated. The search allows one vacancy, within 5.6 Å of the guest, and at most one host atom on a wrong site, so it leaves out clusters of vacancies. This is diffusion through the perfect lattice, while in a real film grain boundaries are often much faster.", "definitions": "The migration barrier is the highest saddle of the lowest path found on which the guest can travel without end, over the defect's lowest form. The pair has to travel as a whole, so the vacancy must also get round the guest, or leave it and come back. A binding energy is positive where the two attract. The activation energies are the highest saddle over the lone guest on its site, with and without the cost of making the vacancy, and hold at low temperature while few guests are paired. But where a vacancy costs less than the binding energy, most guests on these sites are paired in equilibrium, so the one with equilibrium vacancies counts from the pair, and equals the migration barrier. Clusters aren't allowed for. A guest that prefers another sort of site has to pay that difference too. A removed host atom joins its own pure element (body-centred cubic Nb; α-rhombohedral B), so energies for different sites aren't for one equilibrium. A relaxation volume is by how much the defect would swell the crystal at a fixed shape (which the bulk modulus also assumes), and directions are on the conventional cell's three axes.", "known_errors": "Against measurements, the main method's activation energies with equilibrium vacancies, taken at a pure element's chemical potential or midway between the two and not at these records' narrower limits, were 51% off on average (2.25 eV, and at worst 101% too high, for Mo in MoSi₂) for 10 cases in TiC, ZrC, NbC, NiAl, MoSi₂, TiSi₂, CoSi₂ and TiN, and 9 were too high. That misses our mark for the values. The other functionals erred alike. The cell's size and the search's limits explain a part. The rest, which wasn't tested, is probably that real samples are off stoichiometry, and diffuse by clusters of defects or along boundaries. So diffusion in a real film may be many decades faster. The barrier wasn't checked apart from the other terms. In tests, a final mesh 1.6 times as dense moved 9 barriers by 0.01 eV on average (0.4% of their size, and 0.03 eV at most), and 21 vacancies' formation energies by 0.03 eV on average (1.4% of their size, and 0.13 eV at most). Cells of twice the size moved 14 barriers by 0.09 eV on average (3.0% of their size, and 0.39 eV at most), and 12 vacancies' formation energies by 0.07 eV on average (2.3% of their size, and 0.29 eV at most). VASP in our DFT code's place moved 7 barriers by 0.01 eV on average (0.3% of their size, and 0.02 eV at most), and 4 vacancies' formation energies by 0.01 eV on average (0.3% of their size, and 0.02 eV at most). The search can miss a lower path or form. Of 53 routes that a test searched again, twice as hard and with other potentials, 4 ended with a saddle or a resting form over 0.1 eV lower, and 2 with one that much higher, by up to 23% of the barrier. Binding energies are less sure in proportion. The denser mesh moved 7 of them by 0.03 eV on average (9% of their size, and 0.06 eV at most), and the larger cells moved 10 by 0.04 eV (10%, and 0.14 eV at most).", "host": {"name": "NbB₂", "structure": "AlB₂ type", "space_group": "P6/mmm (191)", "r²SCAN lattice constants, Å": [3.102, 3.102, 3.324], "r²SCAN bulk modulus, GPa": 297, "supercell": "192 sites, at least 12.41 Å from their images", "formation energy, eV per atom": {"r²SCAN": -0.75, "PBEsol": -0.79, "RPBE": -0.71, "optB86b-vdW": -0.74}, "r²SCAN mean Bader charges, e": {"Nb": 1.42, "B": -0.71}}, "values": {"migration barrier, eV": {"r²SCAN": 5.12, "PBEsol": 5.5, "RPBE": 5.14, "optB86b-vdW": 5.23}, "vacancy's formation energy, eV": {"against pure Nb": {"r²SCAN": 1.35, "PBEsol": 1.87, "RPBE": 1.36, "optB86b-vdW": 1.57}}, "binding energy of the lowest pair, eV": {"r²SCAN": 0.54, "PBEsol": 0.42, "RPBE": 0.42, "optB86b-vdW": 0.44}, "activation energy at a fixed concentration of vacancies, eV": {"r²SCAN": 4.58, "PBEsol": 5.08, "RPBE": 4.72, "optB86b-vdW": 4.78}, "r²SCAN binding energy of a pair 5.37 Å apart, partly with the quicker settings, eV": 0.05, "the path's highest hop that moves the guest": {"in which": "the guest moves 2.24 Å", "its top over the lowest pair, eV": {"r²SCAN": 1.59, "PBEsol": 1.78, "RPBE": 1.74, "optB86b-vdW": 1.67}}, "directions": "That barrier is for travel within the (0 0 1) plane or any equivalent. A vacancy that goes further than 5.6 Å from the guest wasn't tried, and might open more directions at that barrier.", "migration barrier in all three dimensions (an upper bound), eV": {"r²SCAN": 7.82, "PBEsol": 8.18, "RPBE": 7.54, "optB86b-vdW": 7.82}, "agreement": "r²SCAN, PBEsol, RPBE and optB86b-vdW put the migration barrier from 5.12 to 5.50 eV, a spread of 7% of r²SCAN's value."}, "rates": {"about": "Each is log₁₀ of a rate in s⁻¹, as ν exp(−E/kT) with that functional's energy. ν is 5.2 THz, the frequency in a sine-shaped well of the limiting hop's r²SCAN height, length and mass. That leaves out the entropy and the number of equivalent hops, which can add two or more decades, and an error of 0.1 eV is 0.75 decades at 400 °C.", "one pair's passages over the highest saddle": {"100 °C": {"r²SCAN": -56.4, "PBEsol": -61.6, "RPBE": -56.7, "optB86b-vdW": -57.9}, "400 °C": {"r²SCAN": -25.6, "PBEsol": -28.5, "RPBE": -25.7, "optB86b-vdW": -26.4}, "800 °C": {"r²SCAN": -11.3, "PBEsol": -13.1, "RPBE": -11.4, "optB86b-vdW": -11.8}}}, "the lowest form, in r²SCAN": {"form": "The guest is on a site of Nb, 0.43 Å from its centre. Empty site: Nb (2.7 Å from the guest).", "guest's nearest atoms' distances, Å": {"B": [2.3, 2.3, 2.3, 2.3, 2.54, 2.54, 2.54, 2.54, 2.73, 2.73, 2.74, 2.74], "Nb": [2.94, 2.95]}, "guest's Bader charge, e": 0.98, "guest's Bader volume, Å³": 14.6, "guest's moment, μB": 0.0, "relaxation volume, Å³": 3.9, "atoms around the guest (x y z from it, Å)": "B 1.37 -0.55 -1.76; B 1.37 -0.55 1.76; B -0.21 -1.47 1.76; B -0.21 -1.47 -1.76; B 1.35 1.28 1.73; B 1.35 1.28 -1.73; B -1.79 -0.53 1.73; B -1.79 -0.53 -1.73; B -0.22 2.15 1.67; B -0.22 2.15 -1.67; B -1.76 1.26 1.67; B -1.76 1.26 -1.67; Nb 2.92 0.37 0.00; Nb -1.79 -2.34 0.00; Nb 1.34 3.07 0.00; Nb -3.34 0.37 0.00; Nb -0.23 0.38 3.40; Nb -0.23 0.38 -3.40"}, "the highest saddle, in r²SCAN": {"on a hop in which": "an atom of Nb moves 3.14 Å", "that atom's nearest atoms' distances, Å": {"B": [2.1, 2.1, 2.28, 2.28, 2.56, 2.56, 2.56, 2.56], "Sb": [2.54]}, "guest's nearest atoms' distances, Å": {"B": [2.29, 2.29, 2.42, 2.42, 2.42, 2.42, 2.65, 2.65, 2.65, 2.65], "Nb": [2.54, 2.82, 2.82]}, "guest's Bader charge, e": 0.77, "guest's Bader volume, Å³": 13.9, "guest's moment, μB": 0.0, "relaxation volume, Å³": 9.2, "atoms around the guest (x y z from it, Å)": "B 0.00 1.41 -1.81; B 0.00 1.41 1.81; B -1.57 0.47 -1.78; B -1.57 0.47 1.78; B 1.58 0.47 -1.78; B 1.58 0.47 1.78; Nb 0.00 -2.54 0.00; B -1.52 -1.37 -1.70; B -1.52 -1.37 1.70; B 1.52 -1.37 -1.69; B 1.52 -1.37 1.70; Nb -1.59 2.33 0.00; Nb 1.59 2.33 0.00; B 0.00 -2.18 -2.07; B 0.00 -2.18 2.07; Nb -3.08 -0.45 0.00; Nb 3.08 -0.45 0.00; Nb 0.00 -0.39 -3.47; Nb 0.00 -0.39 3.47"}, "path": {"about": "Energies here are r²SCAN's with the quicker settings, over form A, which is the lowest with the final ones. These hops can be repeated without end, and each round advances the guest by 1.55 Å along [1 0 0] on average.", "forms": {"A": {"energy, eV": 0.0, "form": "The guest is on a site of Nb, 0.43 Å from its centre. Empty site: Nb (2.7 Å from the guest)."}}, "hops": [{"from": "A", "to": "A", "in which": "an atom of Nb moves 3.14 Å", "top, eV": 5.07}, {"from": "A", "to": "A", "in which": "the guest moves 2.24 Å", "top, eV": 1.62}]}, "notes_on_the_results": {"doubts": ["In r²SCAN this ideal crystal would gain by forming vacancies at any chemical potentials, so a real one probably differs from it, and nothing is given for an equilibrium."]}, "run_times": ["r²SCAN relaxation of the perfect supercell, in our DFT code (192 atoms): 84 s on 16 vCPUs (AMD EPYC).", "r²SCAN single points at the full cutoff, on the fine mesh with a search for lower electronic states, and on the coarse mesh, in our DFT code, 2 runs (191 to 192 atoms): 730 to 821 s each on 16 vCPUs (AMD EPYC).", "single points in PBEsol, RPBE, optB86b-vdW, in our DFT code, 2 runs (191 to 192 atoms): 158 to 238 s each on 8 vCPUs (AMD EPYC).", "relaxations of a reference crystal or molecule in each functional, in our DFT code, 8 runs (1 to 36 atoms): 5 to 56 s each on 8 vCPUs (AMD EPYC).", "a search for forms and paths with the learned potential PET-OMat-S 1.0, which only proposes structures (191 atoms): 2,017 s on 8 vCPUs (AMD EPYC).", "a stretch of the search for the lowest path, which is many r²SCAN relaxations and elastic bands, in our DFT code (191 atoms): 121 s on one H100.", "r²SCAN single points at the full cutoff, on the fine mesh with a search for lower electronic states, and on the coarse mesh, in our DFT code, 5 runs (191 to 192 atoms): 32 to 67 s each on one H100.", "single points in PBEsol, RPBE, optB86b-vdW, in our DFT code, 2 runs (191 to 192 atoms): 11 to 43 s each on one H100.", "a search for single sites' forms with the learned potential PET-OMat-S 1.0, which only proposes structures, 2 runs (191 to 192 atoms): 94 to 722 s each on 4 vCPUs (AMD EPYC).", "r²SCAN relaxations of one site, in our DFT code, 2 runs (191 to 192 atoms): 99 to 147 s each on 8 vCPUs (AMD EPYC, AMD EPYC 9755)."]}